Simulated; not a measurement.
{"formula": "LiAuF5", "space_group": "P-1", "property": "electric field gradients and quadrupole couplings", "method": {"name": "r²SCAN", "program": "dft", "known_error": "These runs use's own PAW data, which differ from the ground state's."}, "notes": ["The gradients are for atoms at rest. Vzz is the tensor's principal value of largest size. A coupling is the size of eQVzz/h, for the isotope's tabulated quadrupole moment Q (Stone, IAEA, INDC(NDS)-0833, 2021). A site's number counts its element's sites in the structure's order.", "Spin–orbit coupling is left out, which can move the gradients at and beside Au. In our tests it moved some heavy elements' by next to nothing, and Bi's in Bi₂Se₃ by over half.", "The remaining notes are on the crystal's structure and ground state.", "In our tests on compounds of Rh, Ir, Pd, Pt or Au with oxygen or a halogen, the gap in r²SCAN was typically 30 to 50% narrower than HSE06's, which may itself be too wide.", "With spin–orbit coupling a gap in r²SCAN is usually too narrow, so it needn't be nearer the real one than the gap without."], "caution": "The crystal's structure or ground state is in some doubt; see the notes after the results.", "values": {"sites": {"Li": {"Vzz_1e21_V_per_m2": -0.099, "asymmetry": 0.33, "isotope": "7Li", "quadrupole_coupling_size_MHz": 0.096, "highest_NQR_line_MHz": 0.049}, "Au1": {"Vzz_1e21_V_per_m2": -1.36, "asymmetry": 0.66, "Vzz_axis": "at 43° to its shortest bond (to F)", "isotope": "197Au", "quadrupole_coupling_size_MHz": 17.9, "highest_NQR_line_MHz": 9.6}, "Au2": {"Vzz_1e21_V_per_m2": -14.9, "asymmetry": 0.05, "Vzz_axis": "at 88° to its shortest bond (to F)", "isotope": "197Au", "quadrupole_coupling_size_MHz": 197, "highest_NQR_line_MHz": 98.4}, "F1": {"Vzz_1e21_V_per_m2": 28.9, "asymmetry": 0.09}, "F2": {"Vzz_1e21_V_per_m2": 28.5, "asymmetry": 0.1}, "F3": {"Vzz_1e21_V_per_m2": 22.5, "asymmetry": 0.1}, "F4": {"Vzz_1e21_V_per_m2": 22.8, "asymmetry": 0.04}, "F5": {"Vzz_1e21_V_per_m2": 28.9, "asymmetry": 0.04}}}, "structure": {"cell": {"a": 5.074, "b": 5.712, "c": 7.704, "alpha": 87.35, "beta": 112.56, "gamma": 110.05}, "sites": [["Li", "2i", 0.3685, 0.0848, 0.7354], ["Au", "1a", 0, 0, 0], ["Au", "1g", 0, 0.5, 0.5], ["F", "2i", 0.0142, 0.1426, 0.2248], ["F", "2i", 0.1756, 0.7709, 0.1454], ["F", "2i", 0.2905, 0.8371, 0.556], ["F", "2i", 0.3218, 0.3765, 0.6425], ["F", "2i", 0.4037, 0.2044, 1.0272]], "relaxed_in": "r²SCAN", "starting_structure": "a calculated one from the Alexandria database"}, "ground_state": {"method": "r²SCAN", "program": "dft", "energy_above_hull_meV_per_atom": 27, "magnetic_order": "none"}, "notes_on_the_results": {"notes": ["By Löwdin's projections in the DFT code, Au1's d orbitals hold 8.24 electrons, and dxy + dx²−y² − (dxz + dyz)/2 − dz² is −0.10, with z along the axis of Vzz; Au2's d orbitals hold 8.79 electrons, and dxy + dx²−y² − (dxz + dyz)/2 − dz² is −0.90, with z along the axis of Vzz. These counts move charge from anions to cations, so they compare only between sites with like neighbours, and to about 0.03 electron. A positive imbalance makes Vzz more positive, but uneven p orbitals, which aren't counted, often outweigh it.", "The gradient at Au1 and Au2 is less sure than the known error says. Those of linear gold(I) were 11 to 38% too small, and those of square-planar gold(III) up to 1.9 mm/s off, most of all where the measured one is near zero.", "The remaining notes are on the crystal's structure and ground state.", "The crystal's relaxation moved far from the starting structure.", "Started from a learned potential's guess instead, DFT relaxes the crystal into another form, with space group P-1 and 13.31 Å³ per atom, which is 9 meV per atom lower, and which the energy above the hull doesn't count."]}, "run_times": {"this_property": ["r²SCAN single point with electric field gradients (14 atoms, 224 k-points): 69 s on 4 vCPUs (Intel Xeon).", "r²SCAN single point (14 atoms, 224 k-points): 17 s on 16 vCPUs (Intel Xeon).", "Together these used 9.1 vCPU-minutes."]}}